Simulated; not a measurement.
{"formula": "Ti3IrC", "space_group": "Imma", "property": "plasma frequency and Fermi velocity", "method": {"name": "r²SCAN", "program": "The DFT code and BoltzTraP2 26.3.1", "known_error": "In our tests on 28 metals, its plasma frequencies missed the measured ones by 13% in the median and were mostly too high, most of all in the magnets Fe and FeSn, at 1.7 and 2.6 times the measured."}, "notes": ["BoltzTraP2 interpolated the bands from 621 irreducible k-points. The sums over the Fermi surface are at 300 K, without spin–orbit coupling. The plasma frequency is Drude's, unscreened. All electrons are taken to have one mean free path λ, which isn't calculated. Correlations that make electrons heavier are left out."], "values": {"plasma_frequency_eV": 3.39, "rms_fermi_velocity_1e5_m_per_s": 3.15, "resistivity_times_mean_free_path_1e-16_ohm_m2": 13.9, "lowest_plasma_frequency_eV": 3.22, "highest_plasma_frequency_eV": 3.62, "resistivity_times_mean_free_path_along_best_axis_1e-16_ohm_m2": 12.7, "resistivity_times_mean_free_path_along_worst_axis_1e-16_ohm_m2": 14.7}, "structure": {"cell": {"a": 5.834, "b": 8.193, "c": 5.888}, "sites": [["Ti", "4e", 0, 0.25, 0.0868], ["Ti", "8g", 0.25, 0.5486, 0.25], ["Ir", "4e", 0, 0.25, 0.5091], ["C", "4a", 0, 0, 0]], "relaxed_in": "r²SCAN", "starting_structure": "a calculated one from the Open Quantum Materials Database"}, "ground_state": {"method": "r²SCAN", "program": "dft", "energy_above_hull_meV_per_atom": 45, "magnetic_order": "none"}, "notes_on_the_results": {"notes": ["The plasma frequency is 3.62 eV along a, 3.33 along c and 3.22 along b, with a root mean square of 3.39. On their own k-mesh, these sums have 0.62 states per eV and atom at the Fermi level.", "The resistivity times λ is 12.7 × 10⁻¹⁶ Ω m² along a, 14.6 along c and 14.7 along b, with a harmonic mean of 13.9."]}, "run_times": {"this_property": ["r²SCAN single point with band energies (10 atoms, 300 k-points, bands at 95 k-points): 18 s on 4 vCPUs (AMD EPYC).", "r²SCAN single point with band energies, 4 runs (10 atoms, 300 k-points): from 13 s (bands at 216 k-points) to 16 s (bands at 621 k-points) on 16 vCPUs (AMD EPYC), summing to 57 s.", "BoltzTraP2, band interpolation and Boltzmann transport, 3 runs (10 atoms, 7 bands): from 4 s (95 irreducible k-points) to 6 s (621 irreducible k-points) on 4 vCPUs, summing to 14 s.", "Together these used 17 vCPU-minutes."]}}